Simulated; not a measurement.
{"formula": "YTi2Al4", "space_group": "I4/mmm", "property": "surface energy and work function", "of": {"face": "(1 0 1)", "termination": "2 Al, with Ti at 0.24 Å beneath it as cut"}, "method": {"name": "r²SCAN on a slab", "program": "dft", "known_error": "In our r²SCAN tests on four faces of Fe and Ni, work functions were 0.25 to 1.0 eV too low, and Fe's mean surface energy matched measurement; other magnets' are untested."}, "notes": ["The slab was started in the crystal's magnetic order, and no other was tried at the face.", "The surface stress is rough: in our test on one face of a metal, it went from 0.8 to 1.9 N/m with the mesh and the thickness.", "The moments are sizes, for each element's outermost atoms, however deep those lie. Each is within a sphere whose radius is about 0.4 of its atom's shortest bond, so a change in that bond at the face changes the value by that alone.", "The cut breaks 13.3 Al–Al (2.67 to 2.94 Å), 13.3 Ti–Al (2.83 Å), 13.3 Y–Al (3.33 Å) and 3.3 Ti–Ti (2.74 Å) bonds per nm², for the two new faces together.", "The slab is bare and stoichiometric. A learned potential (PET-OMat) chose its cut and starting positions, from which r²SCAN relaxed it. A reconstruction may have been missed, and no other thickness was tried.", "The remaining notes are on the crystal's structure and ground state.", "r²SCAN can give a metal moments that are too large, or that the real one lacks, and can choose the wrong order."], "caution": "Some of these results are doubtful; see the notes after them.", "structure": {"cell": {"a": 6.859, "c": 5.471}, "sites": [["Y", "2a", 0, 0, 0], ["Ti", "4d", 0, 0.5, 0.25], ["Al", "8h", 0.3051, 0.3051, 0]], "relaxed_in": "r²SCAN", "starting_structure": "a calculated one, made by putting other elements into a structure from the Materials Project or the Crystallography Open Database and relaxing it with the learned potential PET-OMat", "slab": {"atoms": 42, "thickness_A": 12.8, "surface_cell": {"a": 6.86, "b": 8.77, "gamma": 90.0}}}, "values": {"surface_energy_J_per_m2": 1.65, "work_function_eV": 4.48, "tensile_surface_stress_averaged_over_directions_N_per_m": 0.6, "outer_atoms_move_out_from_slab_middle_A": {"Al": -0.1}, "moment_within_spheres_of_topmost_atoms_μB": {"Ti": 1.03}, "their_moment_within_spheres_in_the_crystal_μB": {"Ti": 0.67}}, "ground_state": {"method": "r²SCAN", "program": "dft", "energy_above_hull_meV_per_atom": 26, "magnetic_order": "antiferromagnetic"}, "notes_on_the_results": {"notes": ["Another cut of this face, which the learned potential puts about as low or lower, wasn't calculated to the end or failed a check."]}, "run_times": {"this_property": ["The learned potential PET-OMat, first guess at the structure, which DFT may not use (14 atoms): 9 s on 4 vCPUs (AMD EPYC).", "The learned potential PET-OMat, screening and relaxations of candidate slabs, 5 runs: from 62 s (at most 96 atoms, 1 face) to 3.4 min (at most 96 atoms, 11 faces) on 16 vCPUs (AMD EPYC), summing to 8.8 min.", "r²SCAN relaxation in a fixed cell, 4 runs (spin-polarised, cell with vacuum): from 50 s (28 atoms, 42 k-points, 5 steps) to 3.7 min (42 atoms, 30 k-points, 5 steps) on 16 vCPUs, summing to 10 min.", "r²SCAN single point, 7 runs (spin-polarised): from 41 s (14 atoms, 800 k-points) to 7.5 min (28 atoms, 80 k-points, cell with vacuum) on 16 vCPUs (Intel Xeon), summing to 22 min.", "Together these used 11 vCPU-hours.", "These runs were for 4 cuts of its faces together."]}}